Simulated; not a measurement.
{"step": "MoCl5* → MoCl4* + Cl*", "covered_by": "CO*, 8 in the cell, or 7.2 a nm²", "face": "Mo(321)", "about": "Part of a network of reactions for the thermal atomic layer deposition of Mo on itself. The slab was cut from the crystal at rev-vdW-DF2's lattice (a = 3.149 Å), and is 8.2 Å thick, with its lowest 45% of atoms held. It has narrow (110) terraces, between close-packed steps. In rev-vdW-DF2's tests of this slab with Cl, CO and an adatom, a finer k-mesh than the energies' moved an energy of adsorption by up to 0.02 eV (0.9%), a wider cell (where the site was the same) by 0.010 eV (0.5%), and more held layers by 0.007 eV (0.4%), where the percentages are of those energies' mean size.", "method": "Plane-wave PAW DFT in our DFT code. rev-vdW-DF2 made the structures and vibrations, from starts that learned potentials proposed, and r²SCAN+rVV10, optB88-vdW and RPBE are single points on those structures. optB88-vdW is close kin to rev-vdW-DF2, so their agreement shows little. RPBE has no dispersion, so it binds large fragments too weakly, to the slab and to each other. A star marks what is adsorbed. Energies are electronic, with no zero-point energy unless they say so. PET-MAD ran with D3 dispersion. The slab is Mo66, with its lowest 30 atoms held, in a cell of 1.11 nm² by 25 Å, with a dipole correction. Its k-mesh is 2×2 shifted for structures and 3×3 for energies, which are extrapolated from a Gaussian smearing of 0.2 eV. Each energy had a search for lower electronic states. rev-vdW-DF2's also tested for a magnet, and the other methods have spin only where it found one. In a bond or a structure the slab's atoms are marked (s) and the layer's (l), and z is from the slab's highest atom under the layer alone. Atoms count as bonded within 1.22 times the sum of their covalent radii plus 0.1 Å, and hollows of different stacking aren't told apart. Wavenumbers are with the slab held still, so by the reduced mass the stretch of a bond to one of its atoms is too low, by up to about half where that atom is much the lighter. The layer is held still too, so the stretch of a heavy atom's bond to one of its light atoms can be several times too low. The layer's copies are spectators, and whatever the equation names is added to them. Every structure has that same count, which stay whole on the slab but are arranged anew, and its energy is taken against the layer alone, as its own search arranged it, which needn't be the lowest way. What is added can squeeze the spectators into the rest of a small cell, which can cost more than on a wide face at this coverage. Only a metal atom that is added, bare or in a complex, may bond to spectators, and not if one of its ligands is their like. Any other bond to one counts as another species, and so as another step. Whether such a layer would form, or last at a process's temperature, isn't tested here. Each reactant and product is at its lowest found, in a cell of its own with the whole layer. But MoCl5* was sought by landing the free molecule, so a lower form may lie behind a barrier. A path may pass through such a form, and the values still count from the given one.", "the_layer_alone_in_rev-vdW-DF2": {"copies_by_their_bonds": {"C to 4 Mo; O to 1 Mo": 4, "C to 3 Mo; O to 2 Mo": 2, "C to 2 Mo; O to 1 Mo": 1, "C to 2 Mo": 1}}, "search": "The learned potential PET-MAD began 18 scans and 40 guesses with the bonds half made, tried tops in 64 further arrangements of the spectators, and refined the lowest. A further search put DFT's top on the clean face among the spectators. DFT tried only the lowest few paths, and a lower one may exist. Moves between sites, of the spectators too, are taken to be faster than the step.", "known_errors": ["Against 15 barriers of small molecules on Ru, Rh, Ir and NiAl, derived from measurements (three are those of functionals that match molecular beams, one of them RPBE), the mean absolute error was 0.41 eV (46% of the mean size) in rev-vdW-DF2, 0.50 (55%) in r²SCAN+rVV10, 0.35 (39%) in optB88-vdW and 0.16 (18%) in RPBE. On average rev-vdW-DF2 put the 7 from the gas 0.56 eV (77%) too low, the 5 splittings on the surface 0.29 eV (31%) too low and the 3 recombinations 0.28 eV (22%) too high. In rev-vdW-DF2, 29 differences between them of over 0.2 eV (0.87 on average) were 58% off, and 86% had the right sign. So rev-vdW-DF2 missed our pass mark (0.2 eV and 25%, with differences under 50% off and 85% right in sign). RPBE met it. Trends between faces are barely tested. No measured case had a halogen, a precursor or a large ligand, or was on Mo or a silicide.", "In all 26 whole reactions that were checked against tabulated enthalpies (of metal halides, carbonyls and RuO₄), all four methods put the way from the gaseous precursor to the film too far uphill, by a mean 1.6 to 1.9 eV a molecule (47% to 57% of the mean size). Their spread doesn't show this error, and how it's shared among the steps is unknown.", "That check is of clean faces. Among spectators only two values were checked, water's binding among O on Ru and CO's barrier to burning among O on Rh (with 0.44 of a layer, against the measured 0.5), and the mean absolute error was 0.18 eV (20% of the mean size) in rev-vdW-DF2, 0.33 (37%) in r²SCAN+rVV10, 0.18 (21%) in optB88-vdW and 0.27 (30%) in RPBE. These are too few for a pass.", "A lower arrangement may exist. A fragment that is no step's reactant has seldom had such a start.", "Of 161 random states and tops on covered faces, a search twice as long from another seed found one lower by over 0.1 eV for 29 (18%), by 1.12 eV at most, and only a higher one for 25. It found one for 1 of the 2 that had none.", "In 14 random cases with no spin in the narrower cells, VASP's r²SCAN+rVV10 gave the saddles' heights over their two ends within 0.008 eV of this program's on average (1.0% of their mean size), and 0.04 eV at worst."], "outcome": "The top is a saddle that was converged on DFT's forces, with a negative curvature along its mode. DFT relaxations from its two sides gave the structures before and after it. Those could stop at 0.05 eV/Å, so either may be a shelf and no true minimum.", "top_above_the_reactants_eV": {"covered": {"rev-vdW-DF2": 0.17, "r²SCAN+rVV10": 0.07, "optB88-vdW": 0.16, "RPBE": 0.3, "range": "0.23 eV, 131% of their mean size (0.10 eV without RPBE)"}, "clean": {"rev-vdW-DF2": 0.0, "r²SCAN+rVV10": -0.01, "optB88-vdW": 0.0, "RPBE": 0.0}}, "top_above_the_free_molecule_eV": {"covered": {"rev-vdW-DF2": -4.25, "r²SCAN+rVV10": -4.48, "optB88-vdW": -4.27, "RPBE": -1.74, "range": "2.74 eV, 74% of their mean size (0.23 eV without RPBE)", "signs": "agree"}, "clean": {"rev-vdW-DF2": -7.03, "r²SCAN+rVV10": -7.65, "optB88-vdW": -6.9, "RPBE": -4.84}}, "rise_of_the_top_from_the_clean_face_eV": {"rev-vdW-DF2": 2.77, "r²SCAN+rVV10": 3.16, "optB88-vdW": 2.63, "RPBE": 3.1, "range": "0.53 eV, 18% of their mean size (0.53 eV without RPBE)", "signs": "agree"}, "rates": {"about": "By transition-state theory, at kT/h over the highest in free energy of the top and the two sides, with no tunnelling, diffusion or count of equivalent paths. Where two fragments meet, a constant is per site, and is to be multiplied by both coverages. The adsorbate's atoms vibrate harmonically on a rigid slab, with imaginary modes and those under 50 cm⁻¹ raised to that, which understates the entropy of what is loosely bound. They leave out the layer's own vibrations and the entropy of its arrangements. The products apart have no energy here, so no rise to them is counted.", "°C": [200, 300, 400], "forward": {"rev-vdW-DF2_zero_point_change_to_the_top_eV": -0.02, "rev-vdW-DF2_prefactor_over_the_top_at_300_°C_per_s": "4.1e+12", "log10_rate_constant_per_s": {"rev-vdW-DF2": [10.9, 11.2, 11.5], "r²SCAN+rVV10": [12.1, 12.2, 12.3], "optB88-vdW": [11.0, 11.3, 11.5], "RPBE": [9.6, 10.1, 10.5], "range": [2.5, 2.1, 1.8], "range_without_RPBE": [1.2, 1.0, 0.8]}}, "from_the_gas": {"about": "Of an ideal gas that is trapped at every collision, and then either leaves or takes this step, on 15 sites a nm². It assumes a free way to where the path begins, which may be a ready hole in the layer, so the real chance may be orders of magnitude lower.", "collisions_per_site_and_s_at_10_Pa": [4900.0, 4400.0, 4100.0], "log10_chance_per_collision_if_the_way_in_is_free": {"rev-vdW-DF2": [0.0, 0.0, 0.0], "r²SCAN+rVV10": [0.0, 0.0, 0.0], "optB88-vdW": [0.0, 0.0, 0.0], "RPBE": [0.0, 0.0, 0.0], "range": [0.0, 0.0, 0.0], "range_without_RPBE": [0.0, 0.0, 0.0]}}}, "in_rev-vdW-DF2": {"apart": {"MoCl5*": "Mo to 4 Mo; Cl to 2 Mo (×4)", "MoCl4*": "Mo to 4 Mo; Cl to 1 Mo (×3); Cl to 2 Mo"}, "along_the_path": {"before": {"eV_against_the_top_on_the_structures_mesh": -0.2, "parting_Mo1–Cl2_Å": 2.51, "bonded": "Mo to 4 Mo; Cl to 3 Mo; Cl to 2 Mo (×3)"}, "top": {"eV_against_the_top_on_the_structures_mesh": 0.0, "parting_Mo1–Cl2_Å": 3.15, "bonded": "Mo to 4 Mo; Cl to 3 Mo; Cl to 2 Mo (×3)"}, "after": {"eV_against_the_top_on_the_structures_mesh": -0.34, "parting_Mo1–Cl2_Å": 3.68, "bonded": "Mo to 6 Mo; Cl to 3 Mo; Cl to 2 Mo (×3)"}}, "at_the_top": {"bonds_to_the_slab_Å": {"Mo1–Mo(s)": [2.62, 2.73, 2.96, 3.04], "Cl2–Mo(s)": [2.49, 2.52, 2.99], "Cl4–Mo(s)": [2.48, 2.5], "Cl5–Mo(s)": [2.44, 2.61], "Cl6–Mo(s)": [2.44, 2.56]}, "own_bonds_Å": {"Mo1–Cl3": 2.38, "Mo1–Cl4": 2.48, "Mo1–Cl5": 2.54, "Mo1–Cl6": 2.52}, "bader_charge_e": -1.56, "bader_charges_e": {"Mo1": 0.94, "Cl2": -0.53, "Cl3": -0.49, "Cl4": -0.51, "Cl5": -0.49, "Cl6": -0.47}, "work_function_eV": {"the_layer_alone": 5.71, "with_it": 6.02}, "wavenumbers_cm-1": "69i 85 102 115 123 131 156 171 177 180 218 240 247 258 272 276 285 319", "to_the_nearest_spectators_Å": ["Cl6–O(l) 2.95", "Cl2–C(l) 3.03", "Cl6–C(l) 3.05"], "structure_Å": "Mo1 0.00 0.00 0.95; Cl2 0.80 3.02 1.37; Cl3 0.34 0.45 3.27; Cl4 2.47 0.04 1.13; Cl5 0.33 -2.39 1.73; Cl6 -2.24 -0.57 1.94; Mo(s) -1.35 0.71 -1.67; Mo(s) 0.62 -1.17 -1.70; Mo(s) 1.60 1.22 -0.89; Mo(s) -1.46 -1.90 -0.11; Mo(s) -0.44 3.06 -0.83; Mo(s) 2.57 3.77 -0.21; Mo(s) 3.64 -0.50 -0.99; Mo(s) 0.49 -3.83 -0.24; Mo(s) -3.28 0.11 -0.17; O(l) -3.16 2.03 0.88; C(l) -0.59 5.68 1.72; C(l) -4.91 -1.69 0.98"}}, "notes": ["On the clean face, the saddle's mode hardly changes the reacting Mo–Cl distance, so it's mainly another motion, such as a turn, a slide or an approach to the slab."], "doubts": ["The barrier to getting through the layer from the gas has no estimate here, and may be what limits this step.", "Some of these results are doubtful; see the notes after them."], "notes_on_the_results": {"doubts": ["On PET-MAD 19 of 56 starts of MoCl5* broke up, so it may split where it reaches the slab, as most of those starts put it in a ready hole in the layer. Its state is only the lowest that stayed whole.", "In rev-vdW-DF2 2 of 6 starts of MoCl5* on the clean face didn't stay as they were. The lowest of those became MoCl* + 4 Cl*, 2.03 eV below the given state, which may be short-lived.", "On PET-MAD 99 of 112 starts of MoCl5* on the clean face broke up, so it may split as it lands. Its state is only the lowest that stayed whole.", "In rev-vdW-DF2 1 of 5 starts of MoCl4* on the clean face didn't stay as they were. The lowest of those became MoCl2* + 2 Cl*, 1.58 eV below the given state, which may be short-lived.", "On PET-MAD 82 of 112 starts of MoCl4* on the clean face broke up, so it may split as it lands. Its state is only the lowest that stayed whole."]}, "run_times": ["a search for a fragment's layers with the learned potential PET-MAD (110 atoms): 4,876 s on 16 vCPUs (AMD EPYC).", "anneals by molecular dynamics, and relaxations with a learned potential, and not DFT (82 atoms): 76 s on one shared H100.", "relaxations with a learned potential, and not DFT (82 atoms): 2 s on one shared H100.", "rev-vdW-DF2 relaxation of a slab in our DFT code, 5 runs (82 atoms): 141 to 412 s each on 16 vCPUs (AMD EPYC, Intel Xeon).", "rev-vdW-DF2 single point on a slab in our DFT code, with a search for lower electronic states, 3 runs (82 to 88 atoms): 53 to 1,016 s each on 16 vCPUs (AMD EPYC, Intel Xeon).", "a search for a fragment's poses with the learned potential PET-MAD (72 atoms): 1,555 s on 16 vCPUs (AMD EPYC).", "a search for a step's saddles with the learned potential PET-MAD, 3 runs (72 to 88 atoms): 699 to 1,376 s each on 16 vCPUs (AMD EPYC).", "a search for a fragment's poses among spectators with the learned potential PET-MAD (88 atoms): 875 s on 16 vCPUs (AMD EPYC).", "rev-vdW-DF2 search for a saddle and its ends in our DFT code, with the learned potential PET-MAD choosing the steps, 2 runs (88 atoms): 654 to 2,024 s each on 16 vCPUs (AMD EPYC, Intel Xeon).", "r²SCAN+rVV10 single point on a slab in our DFT code, with a search for lower electronic states, 2 runs (82 to 88 atoms): 192 to 370 s each on 16 vCPUs (AMD EPYC, Intel Xeon).", "optB88-vdW single point on a slab in our DFT code, with a search for lower electronic states, 2 runs (82 to 88 atoms): 89 to 213 s each on 16 vCPUs (AMD EPYC, Intel Xeon).", "RPBE single point on a slab in our DFT code, with a search for lower electronic states, 2 runs (82 to 88 atoms): 74 to 108 s each on 16 vCPUs (AMD EPYC, Intel Xeon).", "rev-vdW-DF2 force constants of an adsorbate by finite differences in our DFT code (88 atoms): 541 s on 16 vCPUs (AMD EPYC)."]}